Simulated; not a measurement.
{"fragment": "TiBr2", "formula": "TiBr2", "face": "C54-TiSi₂(131)", "about": "Part of a network of reactions for the thermal atomic layer deposition of TiSi2 on itself. The slab was cut from the crystal at rev-vdW-DF2's lattice (a = 4.805, b = 8.267, c = 8.541 Å), and is 7.5 Å thick, with its lowest 50% of atoms held and Si and Ti outermost. In rev-vdW-DF2 its surface energy is 10% above that of the lowest face that was tried, (111), at chemical potentials midway between those of the film's equilibria with its two neighbouring solids. In rev-vdW-DF2's tests of this slab with Cl, CO and an adatom, a finer k-mesh than the energies' moved an energy of adsorption by up to 0.01 eV (0.8%), a wider cell (where the site was the same) by 0.008 eV (0.5%), and more held layers by 0.01 eV (0.7%), where the percentages are of those energies' mean size. By rev-vdW-DF2's static energies this ending would take up more Si even at the film's Si-poor limit, so a lone fragment here binds to a face that would probably be partly covered. The film is taken to be this form of the crystal, though it may grow in another, or be amorphous.", "method": "Plane-wave PAW DFT. rev-vdW-DF2 made the structures and vibrations, from starts that learned potentials proposed, and r²SCAN+rVV10, optB88-vdW and RPBE are single points on those structures. optB88-vdW is close kin to rev-vdW-DF2, so their agreement shows little, and RPBE has no dispersion, so it binds large fragments too weakly. A star marks what is adsorbed. Each fragment is alone in its cell on a clean face, where a film that grows is crowded and rough. Energies are electronic, with no zero-point energy unless they say so. The slab is Ti24Si48, with its lowest 36 atoms held, in a cell of 1.11 nm² by 22.5 Å, with a dipole correction. Its k-mesh is 2×2 shifted for structures and 3×3 shifted for energies, which are extrapolated from a Gaussian smearing of 0.2 eV. Each energy had a search for lower electronic states. rev-vdW-DF2's also tested for a magnet, and the other methods have spin only where it found one. Free molecules and solids were relaxed in rev-vdW-DF2 too, in cells and meshes of their own, and each method has one cutoff for them and the slab. Atoms count as bonded within 1.22 times the sum of their covalent radii plus 0.1 Å, and hollows of different stacking aren't told apart. Wavenumbers are with the slab held still, so by the reduced mass the stretch of a bond to one of its atoms is too low, by up to about half where that atom is much the lighter.", "search": "The learned potential PET-MAD relaxed 112 starts, which were made by docking it at random sites. It then tried 64 changes to the lowest. Another learned potential relaxed 144 more starts. DFT relaxed 2 of the proposed structures.", "known_errors": ["Against 9 binding energies of H, O and small molecules on Ru, Rh and Ir, derived from measurements, the mean absolute error was 0.33 eV (29% of the mean size) in rev-vdW-DF2, 0.49 (43%) in r²SCAN+rVV10, 0.33 (29%) in optB88-vdW and 0.29 (25%) in RPBE. In rev-vdW-DF2, all of them were too strong. RPBE's error is mostly that of NH₃ and two alkanes, which it binds too weakly or not at all. In rev-vdW-DF2, 7 differences between them of over 0.2 eV (0.61 on average) were 25% off, and 100% had the right sign. So rev-vdW-DF2 missed our pass mark (0.2 eV and 25%, with differences under 50% off and 85% right in sign). Trends between faces are barely tested. No measured case had a halogen, a precursor or a large ligand, or was on Mo or a compound.", "In all 26 whole reactions that were checked against tabulated enthalpies (of metal halides, carbonyls and RuO₄), all four methods put the way from the gaseous precursor to the film too far uphill, by a mean 1.6 to 1.9 eV a molecule (47% to 57% of the mean size). Their spread doesn't show this error, and how it's shared among the steps is unknown.", "A random 75 early fragments were searched again, about three times as hard and from another seed. In rev-vdW-DF2 that found a state over 0.1 eV lower (3% of a mean formation energy) in 6 of them, by at most 0.8 eV. The larger ones among them had had about 50 to 65 starts on PET-MAD, where later ones have 112."], "first_starts_that_became_something_else_on_PET-MAD": {"TiBr* + Br*": 1}, "formation_energy_eV": {"reaction": "Ti(solid) + 2 HBr(g) → TiBr2* + H2(g)", "rev-vdW-DF2": -5.3, "r²SCAN+rVV10": -5.65, "optB88-vdW": -5.46, "RPBE": -4.52, "range": "1.13 eV, 22% of their mean size (0.35 eV without RPBE)", "signs": "agree"}, "in_rev-vdW-DF2": {"bonded": "Ti to 3 Si and 2 Ti; Br to 1 Ti (×2)", "bonds_to_the_slab_Å": {"Ti1–Si(s)": [2.53, 2.54, 2.74], "Ti1–Ti(s)": [2.97, 3.0], "Br2–Ti(s)": [2.59], "Br3–Ti(s)": [2.6]}, "own_bonds_Å": {"Ti1–Br2": 2.51, "Ti1–Br3": 2.51}, "bader_charge_e": 0.05, "bader_charges_e": {"Ti1": 1.28, "Br2": -0.61, "Br3": -0.62}, "work_function_eV": {"clean": 4.38, "with_it": 4.49}, "d_band_centre_of_the_bonded_atoms_when_clean_eV": 0.95, "largest_move_of_a_slab_atom_Å": 0.11, "wavenumbers_cm-1": "43 47 72 102 121 141 177 256 286", "poses_and_their_eV_above_it_on_the_structures_mesh": [["Ti to 3 Si and 2 Ti; Br to 1 Ti (×2)", 0.0], ["Ti to 2 Si and 3 Ti; Br to 1 Ti (×2)", 0.34]], "structure_Å": "Ti1 0.00 0.00 1.53; Br2 2.09 0.87 2.60; Br3 -1.26 -1.89 2.59; Si(s) 0.90 -1.07 -0.58; Si(s) -1.83 0.18 -0.50; Si(s) -0.22 2.06 0.05; Ti(s) 2.39 0.92 0.03; Ti(s) -1.28 -2.26 0.02"}, "run_times": ["a search for a fragment's poses with the learned potential PET-MAD (75 atoms): 332 s on 16 vCPUs (Intel Xeon).", "relaxations with a learned potential, and not DFT (75 atoms): 16 s on one shared H100.", "rev-vdW-DF2 relaxation of a slab, 3 runs (72 to 75 atoms): 31 to 209 s each on 16 vCPUs (AMD EPYC, Intel Xeon).", "rev-vdW-DF2 single point on a slab, with a search for lower electronic states, 3 runs (72 to 75 atoms): 17 to 334 s each on 16 vCPUs (AMD EPYC, Intel Xeon).", "r²SCAN+rVV10 single point on a slab, with a search for lower electronic states, 2 runs (72 to 75 atoms): 97 to 174 s each on 16 vCPUs (AMD EPYC).", "optB88-vdW single point on a slab, with a search for lower electronic states, 2 runs (72 to 75 atoms): 31 to 41 s each on 16 vCPUs (AMD EPYC).", "RPBE single point on a slab, with a search for lower electronic states, 2 runs (72 to 75 atoms): 38 to 49 s each on 16 vCPUs (Intel Xeon).", "rev-vdW-DF2 force constants of an adsorbate by finite differences in the DFT code (75 atoms): 319 s on 16 vCPUs (Intel Xeon)."]}